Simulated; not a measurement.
{"formula": "SrAg2GaGe", "space_group": "Imm2", "property": "plasma frequency and Fermi velocity", "method": {"name": "r²SCAN", "program": "The DFT code and BoltzTraP2 26.3.1", "known_error": "In our tests on 28 metals, its plasma frequencies missed the measured ones by 13% in the median and were mostly too high, most of all in the magnets Fe and FeSn, at 1.7 and 2.6 times the measured."}, "notes": ["BoltzTraP2 interpolated the bands from 306 irreducible k-points. The sums over the Fermi surface are at 300 K, without spin–orbit coupling. The plasma frequency is Drude's, unscreened. All electrons are taken to have one mean free path λ, which isn't calculated. Correlations that make electrons heavier are left out."], "structure": {"cell": {"a": 4.254, "b": 4.525, "c": 11.326}, "sites": [["Sr", "2a", 0, 0, 0], ["Ag", "2a", 0, 0, 0.3864], ["Ag", "2b", 0, 0.5, 0.7305], ["Ga", "2b", 0, 0.5, 0.2527], ["Ge", "2a", 0, 0, 0.6158]], "relaxed_in": "r²SCAN", "starting_structure": "a calculated one from the Alexandria database"}, "values": {"plasma_frequency_eV": 4.67, "rms_fermi_velocity_1e5_m_per_s": 6.98, "resistivity_times_mean_free_path_1e-16_ohm_m2": 17.8, "lowest_plasma_frequency_eV": 3.94, "highest_plasma_frequency_eV": 5.43, "resistivity_times_mean_free_path_along_best_axis_1e-16_ohm_m2": 15.4, "resistivity_times_mean_free_path_along_worst_axis_1e-16_ohm_m2": 19.5}, "ground_state": {"method": "r²SCAN", "program": "dft", "energy_above_hull_meV_per_atom": 49, "magnetic_order": "none"}, "notes_on_the_results": {"notes": ["The plasma frequency is 5.43 eV along c, 4.52 along b and 3.94 along a, with a root mean square of 4.67. On their own k-mesh, these sums have 0.37 states per eV and atom at the Fermi level.", "The resistivity times λ is 15.4 × 10⁻¹⁶ Ω m² along c, 19.1 along a and 19.5 along b, with a harmonic mean of 17.8."]}, "run_times": {"this_property": ["r²SCAN single point with band energies, 3 runs (5 atoms, 400 k-points): from 39 s (bands at 143 k-points) to 60 s (bands at 306 k-points) on 4 vCPUs (Intel Xeon), summing to 2.6 min.", "BoltzTraP2, band interpolation and Boltzmann transport, 2 runs (5 atoms, 3 bands): 9 s (143 irreducible k-points) and 13 s (306 irreducible k-points) on 4 vCPUs (Intel Xeon).", "Together these used 12 vCPU-minutes."]}}